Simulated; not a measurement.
{"material": "amorphous SiO₂/largely crystalline HfO₂ with an oxide layer of 50% Ba and 50% Th", "family": "dipole layers between amorphous silica and largely crystalline hafnia", "design": {"dopant": "Ba", "codopant": "Th", "share": 50}, "added_cations_1e14_per_cm2": {"Ba": 3.63, "Th": 3.63}, "method": "Learned potentials made this structure. NEP89 quenched the two films, and PET-MAD relaxed them, and then, with every mass set to 25 u, melted the middle of the stack at 5000 K, held it at 3200 K for 4.5 ps, cooled it to 1400 K in 9 ps and then to 100 K, and relaxed it. r²SCAN at 500 eV (PAW, Γ point, dipole correction) then relaxed it for up to 12 steps, towards 0.12 eV/Å. Atoms tagged 0 stayed where the potentials put them, and those tagged 2 moved as one body. The undoped stacks' and crystalline oxides' values were calculated beforehand in the DFT code, with the same PAW files. A threshold shift is the vacuum step of a blank, which is the same stack with a layer of HfO₂, less this stack's.", "check_against_measurements": "This method missed its check: for six elements, differences between mean shifts were 0.32 V off, where 0.25 was allowed and predicting no change gives 0.44. That supports a large change's direction, and not its size. The other quantities are unchecked. No measured shift was compared for Ba. No measured shift was compared for Th.", "limits": "There is no silicon channel, gate metal or fixed charge, and the layer was put at the interface by hand. The potentials have no explicit long-range electrostatics. PET-MAD's energies favour large dipoles more than r²SCAN's do, so it probably exaggerates differences between layers. The slab's free faces can set its gap. The melt's height is fixed by an assumed volume for each oxide, which the added thickness mostly repeats.", "note": "This is one small glass. Its step scatters from glass to glass by 0.6 to 1.2 V, depending on the layer, so only the mean of many is a prediction. A state's shares are as the DFT code divides it among the atoms, and another division would give other shares.", "zero_of_the_shifts": "The blank only adds HfO₂ to HfO₂, which should shift nothing, yet its vacuum step lies 0.26 ± 0.05 V from that of the stack with no layer, for an unknown cause. So the zero of these shifts is unsure by about that much, and those from the blank were mostly more negative than the measured ones.", "threshold_shift_of_all_cells_V": {"mean": -1.018, "standard_error": 0.074, "cells": 128, "mean_from_the_stack_with_no_layer": -0.753}, "r2SCAN": {"vacuum_step_hafnia_less_silica_eV": -0.995, "slab_gap_eV": 4.25, "highest_filled_state_shares": {"Si": 0.0, "O": 0.91, "Hf": 0.02, "Th": 0.03, "Ba": 0.03}, "lowest_empty_state_shares": {"Si": 0.0, "O": 0.4, "Hf": 0.59, "Th": 0.01, "Ba": 0.0}, "threshold_shift_V": -0.485, "largest_force_left_eV_per_angstrom": 0.09, "dopants": {"Ba": {"effective_coordination_number": 6.5, "oxygen_bond_angstrom": 2.771, "share_of_its_oxygens_on_Si": 0.33, "share_of_its_oxygens_on_Hf": 0.58}, "Th": {"effective_coordination_number": 5.77, "oxygen_bond_angstrom": 2.334, "share_of_its_oxygens_on_Si": 0.4, "share_of_its_oxygens_on_Hf": 0.45}}, "Si_O_Si_bridges": 44, "oxygens_on_one_Si": 8, "O_O_bonds": 0}, "structure_from_the_learned_potentials": {"cell_angstrom": [10.5, 10.5, 30.0], "elements": "Si O Si O O O O O O Si O O Si O O O Si O O O Si O O O Si O O O O O Si O Si Si Si Si Si Si O O O O O Si Si O O O Si O O Si O Si Si O O Si O Si O O O O Si O O O O O Si O O Hf O O O O O O O O Hf Hf O Hf O O Hf O O O O O O O O O Hf Hf Hf Hf Hf Hf Hf O Hf O O O O O Hf Hf Hf Hf O O O Hf O O O Hf O O O Hf O O O O O Hf Hf O O O O Hf O Hf O O Th O O O O O Ba O O O O O Th O Ba Ba Ba Th Th O", "tags": "00101001100001000111111100000101000011100011011011010110011001000110111021122122111211212121211222121211122111121121221122221122221212211212122111111111111111111111", "positions_angstrom": [[4.132, 8.754, 6.065], [2.688, 8.373, 5.363], [9.575, 9.664, 12.984], [7.721, 10.191, 6.426], [6.959, 9.312, 10.64], [3.812, 10.216, 6.672], [1.936, 1.716, 6.183], [4.358, 2.398, 10.495], [2.981, 9.137, 12.48], [5.612, 3.394, 6.776], [0.353, 2.418, 8.273], [10.269, 0.332, 6.779], [8.254, 7.881, 8.6], [9.404, 2.698, 10.508], [8.756, 3.938, 8.035], [3.432, 5.638, 8.483], [9.342, 2.672, 8.866], [2.124, 3.276, 10.242], [0.456, 8.829, 12.837], [6.599, 1.465, 10.237], [1.886, 8.719, 13.636], [6.362, 4.138, 10.733], [8.307, 2.615, 13.062], [1.696, 5.936, 10.174], [0.407, 1.832, 6.734], [3.043, 1.366, 8.452], [9.001, 9.326, 8.583], [4.945, 4.82, 6.353], [0.233, 7.231, 5.684], [8.354, 8.5, 12.629], [9.237, 6.753, 6.123], [2.973, 8.209, 9.991], [8.638, 3.799, 6.408], [2.546, 6.866, 9.108], [3.883, 5.871, 6.928], [1.753, 7.31, 6.21], [2.505, 4.728, 10.916], [6.076, 0.107, 11.035], [2.306, 0.489, 10.691], [9.83, 2.774, 5.907], [2.514, 5.866, 6.033], [5.71, 3.415, 8.381], [0.464, 2.429, 12.769], [1.89, 3.041, 13.313], [7.04, 8.724, 6.207], [5.507, 4.767, 13.087], [9.487, 10.195, 14.519], [8.46, 1.379, 8.388], [5.793, 2.85, 9.898], [9.426, 0.427, 11.966], [4.424, 7.41, 6.953], [7.479, 7.952, 11.325], [5.634, 8.903, 5.402], [5.601, 5.32, 11.586], [9.473, 2.084, 12.07], [9.16, 6.843, 7.746], [8.917, 5.226, 5.695], [2.902, 1.852, 9.983], [8.279, 7.27, 10.094], [3.354, 1.25, 6.884], [6.888, 8.104, 7.728], [2.074, 4.52, 12.484], [7.098, 3.296, 6.111], [4.581, 2.198, 6.372], [8.854, 0.055, 7.538], [3.334, 2.314, 13.25], [4.625, 10.112, 10.538], [1.863, 7.658, 7.83], [6.335, 6.808, 11.662], [2.22, 7.289, 14.306], [3.159, 9.564, 10.917], [8.114, 7.74, 5.46], [9.057, 1.527, 24.583], [6.537, 1.487, 19.352], [8.412, 5.038, 20.89], [6.248, 1.524, 24.633], [9.058, 5.029, 24.58], [7.828, 8.542, 20.952], [1.318, 3.275, 22.821], [3.813, 8.525, 24.584], [5.136, 8.361, 20.472], [10.373, 8.563, 20.834], [0.23, 9.901, 16.279], [10.352, 10.274, 24.21], [0.76, 1.232, 17.011], [4.015, 3.202, 20.329], [3.808, 1.532, 24.579], [2.575, 5.031, 20.88], [7.685, 1.526, 23.11], [5.018, 5.083, 20.087], [3.849, 6.774, 22.624], [2.569, 10.275, 18.969], [9.064, 8.527, 24.584], [8.244, 5.546, 16.322], [4.786, 7.226, 15.005], [3.805, 5.029, 24.584], [6.247, 5.025, 24.634], [3.843, 3.282, 22.624], [9.384, 6.774, 17.228], [5.102, 6.776, 24.21], [6.557, 8.685, 19.096], [2.436, 5.027, 23.108], [9.094, 3.168, 20.362], [9.082, 6.933, 20.529], [3.968, 6.67, 20.576], [6.568, 3.276, 22.82], [10.355, 6.776, 24.205], [3.259, 5.706, 16.716], [2.653, 2.975, 18.74], [7.867, 1.497, 20.99], [0.02, 10.14, 18.865], [9.094, 3.274, 22.626], [1.311, 8.589, 19.378], [1.196, 1.481, 19.123], [7.685, 5.026, 23.11], [3.96, 10.303, 20.478], [9.097, 10.274, 22.626], [0.998, 5.026, 24.631], [7.815, 10.307, 18.967], [9.217, 10.262, 20.481], [0.998, 1.525, 24.637], [6.254, 8.527, 24.635], [6.571, 10.275, 22.818], [5.097, 3.276, 24.208], [9.151, 8.591, 16.502], [5.165, 1.538, 20.864], [6.573, 6.777, 22.823], [5.105, 10.274, 24.208], [1.321, 10.276, 22.822], [3.848, 10.272, 22.627], [2.876, 7.131, 18.914], [9.098, 6.777, 22.624], [5.292, 10.373, 18.878], [2.44, 8.527, 23.11], [2.434, 1.526, 23.11], [2.62, 1.517, 20.876], [5.584, 7.935, 17.545], [1.324, 6.778, 22.816], [10.358, 1.466, 20.635], [10.348, 3.274, 24.21], [5.169, 2.772, 18.642], [7.689, 8.526, 23.111], [1.004, 8.524, 24.633], [2.632, 8.598, 21.004], [3.648, 5.335, 14.436], [1.84, 9.726, 14.964], [0.38, 5.479, 16.788], [0.086, 6.692, 19.149], [7.898, 2.922, 18.807], [7.981, 7.09, 18.797], [3.596, 1.839, 16.466], [1.259, 8.424, 17.26], [4.919, 3.742, 15.389], [4.046, 5.35, 11.043], [1.757, 3.593, 14.838], [0.134, 3.438, 19.085], [5.853, 2.376, 13.676], [5.838, 1.032, 15.297], [9.775, 3.423, 15.705], [6.829, 9.149, 14.994], [6.143, 4.966, 17.584], [1.697, 5.068, 18.448], [3.491, 7.908, 16.625], [6.116, 0.353, 12.615]]}, "structure_after_r2SCAN": {"cell_angstrom": [10.5, 10.5, 30.0], "elements": "Si O Si O O O O O O Si O O Si O O O Si O O O Si O O O Si O O O O O Si O Si Si Si Si Si Si O O O O O Si Si O O O Si O O Si O Si Si O O Si O Si O O O O Si O O O O O Si O O Hf O O O O O O O O Hf Hf O Hf O O Hf O O O O O O O O O Hf Hf Hf Hf Hf Hf Hf O Hf O O O O O Hf Hf Hf Hf O O O Hf O O O Hf O O O Hf O O O O O Hf Hf O O O O Hf O Hf O O Th O O O O O Ba O O O O O Th O Ba Ba Ba Th Th O", "tags": "00101001100001000111111100000101000011100011011011010110011001000110111021122122111211212121211222121211122111121121221122221122221212211212122111111111111111111111", "positions_angstrom": [[4.132, 8.754, 6.065], [2.688, 8.373, 5.363], [9.208, 9.71, 12.791], [7.721, 10.191, 6.426], [6.739, 9.24, 10.497], [3.812, 10.216, 6.672], [1.936, 1.716, 6.183], [4.255, 2.406, 10.518], [2.702, 9.207, 12.447], [5.612, 3.394, 6.776], [0.353, 2.418, 8.273], [10.269, 0.332, 6.779], [8.254, 7.881, 8.6], [9.255, 2.776, 10.476], [8.756, 3.938, 8.035], [3.432, 5.638, 8.483], [9.342, 2.672, 8.866], [2.02, 3.268, 10.137], [0.125, 8.947, 12.609], [6.469, 1.416, 10.153], [1.489, 8.786, 13.482], [6.202, 4.125, 10.737], [7.991, 2.615, 12.942], [1.584, 5.937, 10.072], [0.407, 1.832, 6.734], [3.043, 1.366, 8.452], [9.001, 9.326, 8.583], [4.945, 4.82, 6.353], [0.233, 7.231, 5.684], [8.066, 8.484, 12.536], [9.237, 6.753, 6.123], [2.918, 8.185, 10.022], [8.638, 3.799, 6.408], [2.546, 6.866, 9.108], [3.883, 5.871, 6.928], [1.753, 7.31, 6.21], [2.298, 4.705, 10.853], [5.939, 0.072, 10.96], [2.129, 0.497, 10.615], [9.83, 2.774, 5.907], [2.514, 5.866, 6.033], [5.71, 3.415, 8.381], [0.13, 2.307, 12.689], [1.514, 2.993, 13.194], [7.04, 8.724, 6.207], [5.323, 4.736, 13.096], [9.102, 10.314, 14.281], [8.46, 1.379, 8.388], [5.695, 2.828, 9.888], [9.03, 0.43, 11.731], [4.424, 7.41, 6.953], [7.259, 7.9, 11.225], [5.634, 8.903, 5.402], [5.418, 5.27, 11.599], [9.148, 2.062, 11.971], [9.16, 6.843, 7.746], [8.917, 5.226, 5.695], [2.809, 1.847, 9.966], [8.178, 7.24, 10.074], [3.354, 1.25, 6.884], [6.888, 8.104, 7.728], [1.681, 4.472, 12.349], [7.098, 3.296, 6.111], [4.581, 2.198, 6.372], [8.854, 0.055, 7.538], [2.96, 2.284, 13.095], [4.444, 10.153, 10.529], [1.863, 7.658, 7.83], [6.123, 6.766, 11.575], [1.733, 7.317, 14.096], [2.985, 9.589, 10.89], [8.114, 7.74, 5.46], [8.187, 1.562, 24.192], [5.729, 1.53, 18.975], [7.558, 5.07, 20.482], [5.378, 1.56, 24.242], [8.188, 5.064, 24.19], [7.002, 8.571, 20.571], [0.448, 3.311, 22.43], [2.943, 8.561, 24.193], [4.32, 8.416, 20.125], [9.545, 8.602, 20.441], [-0.431, 9.942, 16.076], [9.482, 10.309, 23.819], [0.062, 1.325, 16.691], [3.222, 3.248, 19.987], [2.938, 1.567, 24.188], [1.774, 5.066, 20.488], [6.815, 1.562, 22.719], [4.242, 5.121, 19.792], [2.979, 6.81, 22.233], [1.773, 10.291, 18.586], [8.194, 8.563, 24.193], [7.551, 5.623, 15.958], [4.254, 7.179, 14.774], [2.935, 5.065, 24.194], [5.377, 5.06, 24.243], [2.973, 3.318, 22.233], [8.704, 6.828, 16.854], [4.232, 6.811, 23.819], [5.771, 8.747, 18.764], [1.566, 5.062, 22.717], [8.29, 3.205, 19.978], [8.276, 6.951, 20.132], [3.181, 6.71, 20.217], [5.698, 3.312, 22.43], [9.485, 6.811, 23.814], [2.659, 5.707, 16.432], [1.887, 2.995, 18.394], [7.034, 1.542, 20.605], [-0.772, 10.152, 18.437], [8.224, 3.31, 22.236], [0.51, 8.593, 19.022], [0.405, 1.547, 18.774], [6.815, 5.062, 22.719], [3.142, 10.337, 20.104], [8.227, 10.31, 22.235], [0.128, 5.062, 24.24], [7.022, 10.354, 18.576], [8.402, 10.294, 20.086], [0.128, 1.56, 24.246], [5.384, 8.563, 24.244], [5.701, 10.31, 22.427], [4.227, 3.312, 23.817], [8.455, 8.645, 16.126], [4.342, 1.564, 20.501], [5.703, 6.813, 22.432], [4.235, 10.31, 23.817], [0.451, 10.312, 22.431], [2.978, 10.308, 22.236], [2.102, 7.158, 18.566], [8.228, 6.813, 22.233], [4.483, 10.418, 18.512], [1.57, 8.563, 22.719], [1.564, 1.562, 22.72], [1.786, 1.54, 20.511], [4.854, 7.956, 17.238], [0.454, 6.813, 22.425], [9.525, 1.478, 20.245], [9.478, 3.31, 23.819], [4.392, 2.85, 18.32], [6.819, 8.562, 22.72], [0.134, 8.56, 24.242], [1.802, 8.628, 20.632], [3.252, 5.291, 14.256], [1.411, 9.745, 14.845], [-0.306, 5.53, 16.382], [-0.678, 6.666, 18.814], [7.124, 2.937, 18.418], [7.246, 7.184, 18.398], [2.934, 1.725, 16.211], [0.483, 8.344, 16.933], [4.431, 3.631, 15.226], [3.831, 5.3, 11.118], [1.354, 3.552, 14.702], [-0.638, 3.486, 18.745], [5.407, 2.294, 13.618], [5.26, 0.902, 15.175], [9.186, 3.447, 15.296], [6.243, 9.01, 14.714], [5.508, 5.019, 17.35], [0.966, 5.082, 18.049], [2.798, 7.939, 16.314], [5.976, 0.299, 12.538]]}, "run_times": ["melt and quench of 2 cells with the learned potential PET-MAD, 64 runs (164 atoms): 2,105 to 6,146 s each on 4 vCPUs (AMD EPYC, Intel Xeon).", "r²SCAN relaxation, 128 runs (164 atoms): 163 to 2,644 s each on 16 vCPUs (AMD EPYC, Intel Xeon).", "HSE06 single point, 4 runs (164 atoms): 470 to 730 s each on 16 vCPUs (AMD EPYC, Intel Xeon)."]}